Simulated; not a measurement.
{"formula": "KAgCrCl6", "space_group": "C2", "property": "altermagnetism and spin splitting", "method": {"name": "r²SCAN+U+rVV10 (U = 1 eV on Cr)", "program": "dft", "known_error": "Its classing of a given order agreed with a second analysis for all 137 antiferromagnets in our tests, so it is as sure as the calculated order and structure."}, "notes": ["The remaining notes are on the crystal's structure and ground state.", "r²SCAN+U+rVV10 can choose the wrong magnetic order, or give one to a crystal that really has none."], "caution": "The crystal's structure or ground state is in some doubt; see the notes after the results.", "values": {"is_altermagnet": false, "largest_spin_moment_within_a_sphere_μB": 2.69}, "structure": {"cell": {"a": 6.685, "b": 10.792, "c": 6.646, "beta": 92.89}, "sites": [["K", "2a", 0, 0, 0], ["Ag", "2b", 0, 0.6802, 0.5], ["Cr", "2b", 0, 0.3428, 0.5], ["Cl", "4c", 0.1251, 0.506, 0.7143], ["Cl", "4c", 0.1492, 0.203, 0.7238], ["Cl", "4c", 0.205, 0.8403, 0.6847]], "relaxed_in": "r²SCAN+U+rVV10 (U = 1 eV on Cr)", "starting_structure": "a calculated one from the Alexandria database"}, "ground_state": {"method": "r²SCAN+U+rVV10", "program": "dft", "energy_above_hull_meV_per_atom": 59, "magnetic_order": "antiferromagnetic"}, "notes_on_the_results": {"notes": ["In the calculated order, spins are opposed in all of the Cr–Cr pairs at 6.35 Å and in half at 6.65 Å. The real crystal's pattern can be another.", "It isn't an altermagnet, since a translation takes one spin's atoms to the other's, which makes the two spins' bands the same at every k-point. None of the orders that were searched is one.", "The remaining notes are on the crystal's structure and ground state.", "The crystal's relaxation began in space group P312 with 9 atoms in the primitive cell, and didn't keep that symmetry.", "Against the structure on which the magnetic orders were first compared, the lowest one's relaxation strains the crystal by up to 4.8% and shifts atoms by up to 0.17 Å.", "The crystal has moments on Ag, which has no U, and in our tests on such compounds the gap in r²SCAN+U+rVV10 was typically a third of HSE06's."]}}